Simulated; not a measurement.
{"formula": "CuAlSeS", "space_group": "Cc", "property": "Bader charges", "method": {"name": "r²SCAN, with Bader's analysis of the density", "program": "our DFT code", "known_error": "In our tests on over 100 crystals, our DFT code's and VASP's mean charges of an element differed by 0.01 e in the median, and by about 0.3 e at most, in perchlorates, where our DFT code's match a calculation with all the electrons."}, "notes": ["A Bader charge is not an oxidation state: in a salt it's usually smaller, and in an alloy it also counts how the atoms share the space.", "Our own script averages the atoms' charges, and gives any maximum of the density on a bond between two like atoms of a non-metal or metalloid to those atoms.", "The remaining notes are on the crystal's structure and ground state.", "r²SCAN puts Cu's and Ag's filled d levels too high, so such a compound's gap is typically 0.6 to 1.1 eV too narrow, and can close."], "values": {"mean_charges_e": {"Cu": 0.48, "Al": 2.28, "Se": -1.32, "S": -1.43}, "mean_basin_volumes_Å3": {"Cu": 14.5, "Al": 5.8, "Se": 31.6, "S": 27.7}}, "structure": {"cell": {"a": 7.699, "b": 7.698, "c": 6.584, "beta": 125.29}, "sites": [["Cu", "4a", 0, 0.1403, 0], ["Al", "4a", 0.0209, 0.3812, 0.5003], ["Se", "4a", 0.1401, 0.1245, 0.7501], ["S", "4a", 0.1361, 0.3801, 0.2506]], "relaxed_in": "r²SCAN", "starting_structure": "a calculated one from the Open Quantum Materials Database"}, "ground_state": {"method": "r²SCAN", "program": "our DFT code", "energy_above_hull_meV_per_atom": 5, "magnetic_order": "none"}, "run_times": {"this_property": ["Our DFT code, r²SCAN single point with Bader charges (8 atoms, 245 k-points): 24 s on 4 vCPUs (AMD EPYC)."]}}